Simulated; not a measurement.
{"formula": "Hf6N", "space_group": "P-31c", "property": "relaxed structure and formation energy", "method": {"name": "r²SCAN", "program": "dft", "known_error": "On alloys and other crystals with few anions or none in our tests, it missed measured formation enthalpies by 0.05 eV per atom and volumes by 1.5% on average. Its competing phases and elements may have used one too. Put on one zero, their energies agreed within 0.13 meV per atom in nine of ten, but about one magnetic run in fifty ended in another state."}, "notes": ["A learned potential took the relaxation's first steps, and DFT finished it. No distortion of lower symmetry was looked for, except any that an order of spins or orbitals brings, so the crystal may be unstable against one.", "The values with spin–orbit coupling rest on a further run, with no atom moved. All the others leave it out.", "The hull is built from a list of measured and predicted phases of these elements, in the same method. Most of those were relaxed by a learned potential and then loosely by DFT, which in a few left the potential's cell as it was.", "In our tests the cohesive energies of 22 transition metals missed by 0.4 eV per atom on average, and a compound carries its elements' errors in proportion.", "The states at the Fermi level are averaged over about 0.1 eV.", "The formation energy is relative to hcp Hf and N₂ molecules.", "Our list of phases has no other structure of this formula, so none was compared."], "values": {"formation_energy_eV_per_atom": -0.611, "energy_above_hull_meV_per_atom": 0, "cohesive_energy_eV_per_atom": 6.75, "band_gap_eV": 0.0, "states_at_fermi_level_per_eV_per_atom": 0.65, "unenhanced_sommerfeld_coefficient_mJ_per_K2_per_mol_of_atoms": 1.53, "density_g_per_cm3": 13.15, "volume_Å3_per_atom": 19.58, "magnetic_order": "none", "formation_energy_with_spin_orbit_eV_per_atom": -0.612, "band_gap_with_spin_orbit_eV": 0.0, "states_at_fermi_level_with_spin_orbit_per_eV_per_atom": 0.68, "dimensions_of_bonding": 3, "is_polar": false, "nearest_neighbours_Å": {"Hf–N": 2.24}, "neighbours": {"Hf": "1 N at 2.24 Å and 12 Hf at 3.09 to 3.26 Å", "N": "6 Hf at 2.24 Å [NHf₆ octahedron]"}, "lowest_mixture_of_other_formulas": [{"formula": "Hf3N", "space_group": "P6_322", "share_of_atoms": 0.571, "formation_energy_eV_per_atom": -1.051, "structure_is_from": "Alexandria"}, {"formula": "Hf", "share_of_atoms": 0.429}], "energy_above_that_mixture_meV_per_atom": -11}, "structure": {"cell": {"a": 5.559, "c": 10.243}, "sites": [["Hf", "12i", 0.007, 0.34, 0.1218], ["N", "2c", "1/3", "2/3", 0.25]], "relaxed_in": "r²SCAN", "before_relaxation": {"source": "a calculated one from the Open Quantum Materials Database", "space_group": "P-31c", "cell": {"a": 5.564, "c": 10.249}, "sites": [["Hf", "12i", 0.0065, 0.3398, 0.1224], ["N", "2c", "1/3", "2/3", 0.25]]}}, "notes_on_the_results": {"notes": ["The relaxed crystal is itself among the listed phases, one from OQMD.", "No lower state came from starting with parallel spins."]}, "run_times": {"relaxation_and_ground_state": ["The learned potential PET-MAD, first guess at the structure, which DFT may not use (14 atoms): 11 s on 4 vCPUs (Intel Xeon).", "r²SCAN single point, 4 runs (14 atoms): from 17 s (150 k-points, light settings) to 33 s (150 k-points, spin-polarised, light settings) on 4 vCPUs (AMD EPYC), summing to 1.8 min.", "r²SCAN single point (14 atoms, 405 k-points): 15 s on 16 vCPUs (AMD EPYC).", "r²SCAN relaxation (14 atoms, 196 k-points, 5 steps): 16 s on 16 vCPUs (AMD EPYC).", "r²SCAN single point with band energies (14 atoms, 196 k-points, bands at 123 k-points): 22 s on 16 vCPUs (AMD EPYC).", "r²SCAN single point with density of states (14 atoms, 75 k-points, 600-point k-mesh for the density of states): 13 s on 16 vCPUs (AMD EPYC).", "r²SCAN+SOC single point with density of states (14 atoms, 75 k-points, 600-point k-mesh for the density of states): 29 s on 16 vCPUs (AMD EPYC).", "Together these used 33 vCPU-minutes."]}}